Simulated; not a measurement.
{"material": "A free film of rutile (P4₂/mnm) SnO2 with (001) faces, 7 layers of cations thick, at its crystal's own lattice, bare", "series": ["A free film of rutile (P4₂/mnm) SnO2 with (001) faces, at its crystal's own lattice, bare. What changes is the thickness.", "A free film of a compound in the phase rutile (P4₂/mnm) with (001) faces, 7 layers of cations thick, at its crystal's own lattice, bare. What changes is the compound."], "method": "Plane-wave PAW DFT in VASP 6.6.1, with static nuclei and a 600 eV cutoff, on a neutral periodic film of Sn7O14 with 14 Å of vacuum and a dipole correction. It was cut from the crystal's r²SCAN+rVV10 structure (indexed on a cell of 4.748, 4.748 and 3.201 Å at 90.0°, 90.0° and 90.0°), with a face of 4.748 × 4.748 Å at 90.0°. Energies are on a 2×4 k-mesh that is shifted off Γ. Levels are on a 4×4 one with Γ, which can miss a band's edge, and so are HSE06's energies, as differences from r²SCAN+rVV10's. One-shot HSE06 is HSE06's energy and levels on r²SCAN+rVV10's orbitals, without self-consistency. There is no vibrational energy, substrate or electrode. The learned potential PET-MAD, with an electrostatic term of ours, relaxed 165 arrangements of a face on 1 cut between the layers of cations, with the inside held, and then 10 whole films. With its steps, r²SCAN+rVV10 relaxed 1 structure. No larger cell was searched, and no other phase unless the film fell into it. Every atom was free, with no symmetry. The other functionals' values are single points on that structure and on its crystal's. By our own marks, a film keeps its phase if at most a twentieth of its middle layers' bonds break, as few are new, and as vectors they lie within 0.35 Å of the crystal's on average. A bond that moves by over 1.2 Å counts as broken.", "known_errors": ["r²SCAN+rVV10's bare surface energies, as means over Wulff shapes, against 17 measured on oxides, nearly all by calorimetry on powders: 28% off on average (our mark is 25%), and 7 are too large in size; the changes between them are 79% off (mark 50%), and 37 of 49 go the right way. This missed our marks. The measurements disagree too: monoclinic ZrO2 has 3.45 J/m² by its heat of solution (Radha et al., 2009), and 1.93 by that of adsorbing water (Drazin and Castro, 2015).", "r²SCAN+rVV10's shifts of the outer atoms, against 18 from diffraction on TiO2, Al2O3, MgO and ZnO: 64% off on average (our mark is 40%), and 12 are too large in size; 16 of 18 have the right sign. This missed our marks.", "The crystals' ionisation energies in HSE06, one-shot or self-consistent, against 9 from photoemission on oxides and GaN: 7% off on average (our mark is 10%), and 3 are too large in size; the changes between them are 71% off (mark 50%), and 24 of 27 go the right way. This missed our marks.", "A search with twice the effort, from another seed, found a lower form, by over 0.02 J/m², in 0 of 40 bare films that keep their phase. The largest gain was 0.00 J/m², or 0% of their mean surface energy.", "The records give the forms so found, but a film with no such start may have missed as much.", "In PBEsol, Quantum ESPRESSO's energies for each area differ from VASP's by 1.1% on average, in 82 of our bare films.", "On average over the 16 of our bare SnO2 films that had both, one-shot HSE06 differs from self-consistent HSE06 by 1.1% in the energy for each area, +0.05 eV (+0.6%) in the ionisation energy and +0.01 eV (+0.5%) in the gap."], "thickness_at_the_crystal's_density_nm": 1.12, "r²SCAN+rVV10_phase": "Of the 30 bonds that its middle has as cut, it has broken 0, and it has made 0 new. As vectors they lie 0.08 Å from the crystal's. The coordination there is 6.0. So it keeps its phase.", "energies": {"about": "The film's energy over that of its crystal, for the area of its two faces, so it's their mean.", "surface_energy_J_per_m2": {"r²SCAN+rVV10": 2.373, "r²SCAN": 2.167, "PBEsol": 2.011, "LDA": 2.266, "one-shot HSE06": 2.081, "HSE06": 2.063, "spread_as_percent_of_the_main_value": 15}, "the_compound's_usual_phase": "rutile (P4₂/mnm)", "the_film's_energy_over_that_phase's_crystal_meV_per_cation": {"r²SCAN+rVV10": 954.1, "r²SCAN": 871.2, "PBEsol": 808.4, "LDA": 910.8, "one-shot HSE06": 836.5, "HSE06": 829.2}}, "r²SCAN+rVV10_stress": {"about": "The film's stress beyond its crystal's, as the mean of its two faces. It's positive where a face would shrink, and x is along the cell's first axis.", "surface_stress_N_per_m": {"xx": 2.78, "yy": 2.78, "xy": 4.19}}, "levels_eV": {"the_top's_vacuum_over_the_bottom's": {"r²SCAN+rVV10": 0.01, "r²SCAN": 0.01, "PBEsol": 0.01, "LDA": 0.01, "HSE06": 0.01}, "about_the_edges": "Against the vacuum beside each face. The film's own edges are its last filled and first empty levels, wherever in the film they lie. The crystal's edges are those of the bulk, placed by the mean potential at the middle layers' cations, so they leave out surface states and confinement.", "the_film's_own_edges": {"r²SCAN+rVV10": {"top": {"ionisation_energy": 6.68, "electron_affinity": 5.53}, "bottom": {"ionisation_energy": 6.67, "electron_affinity": 5.52}, "gap": 1.15}, "one-shot HSE06": {"top": {"ionisation_energy": 7.56, "electron_affinity": 5.29}, "bottom": {"ionisation_energy": 7.55, "electron_affinity": 5.28}, "gap": 2.27}, "HSE06": {"top": {"ionisation_energy": 7.48, "electron_affinity": 5.21}, "bottom": {"ionisation_energy": 7.47, "electron_affinity": 5.21}, "gap": 2.26}}, "the_crystal's_edges": {"r²SCAN+rVV10": {"top": {"ionisation_energy": 6.65, "electron_affinity": 4.87}, "bottom": {"ionisation_energy": 6.64, "electron_affinity": 4.87}, "gap": 1.78}, "one-shot HSE06": {"top": {"ionisation_energy": 7.52, "electron_affinity": 4.66}, "bottom": {"ionisation_energy": 7.52, "electron_affinity": 4.65}, "gap": 2.87}, "HSE06": {"top": {"ionisation_energy": 7.44, "electron_affinity": 4.57}, "bottom": {"ionisation_energy": 7.44, "electron_affinity": 4.56}, "gap": 2.88}}}, "r²SCAN+rVV10_structure": {"about": "Coordinations are Hoppe's effective ones, with their weighted bond lengths. An anion's charge is Bader's, with its hydrogens'. A face's anions are those down to 1.2 Å under its outer layer of cations.", "space_group_within_0.05_A": "Cmmm", "its_cut_leaves_two_like_faces": true, "the_crystal": {"coordination": 6.0, "bond_A": 2.061, "bader_charge_e": 2.6, "anions": ["4 O on 3 cations at 2.06 Å, -1.30 e"]}, "layers_of_cations_from_the_top": {"coordination": [4.0, 5.9, 6.0, 6.0, 6.0, 5.9, 4.0], "bond_A": [1.976, 2.088, 2.056, 2.07, 2.056, 2.088, 1.977], "bader_charge_e": [2.34, 2.58, 2.6, 2.59, 2.6, 2.58, 2.34]}, "spacings_between_them_A": [1.305, 1.763, 1.559, 1.559, 1.763, 1.304], "their_changes_from_the_crystal's_percent": [-18.5, 10.1, -2.6, -2.6, 10.1, -18.5], "each_face's_anions_and_any_foreign_ones_inside": {"top": ["2 O on 2 cations at 2.04 Å, -1.17 e"], "bottom": ["2 O on 2 cations at 2.04 Å, -1.17 e"]}, "cell_A": [[4.748, 0.0, 0.0], [0.0, 4.748, 0.0], [0.0, 0.0, 23.8]], "fractional_positions": {"O": "0.7122 0.7125 0.7061; 0.2887 0.2891 0.7061; 0.8006 0.2006 0.6320; 0.2002 0.8009 0.6320; 0.3067 0.3069 0.5684; 0.6941 0.6944 0.5684; 0.1958 0.8052 0.5000; 0.8049 0.1962 0.5000; 0.6940 0.6944 0.4316; 0.3066 0.3069 0.4316; 0.2002 0.8009 0.3680; 0.8006 0.2006 0.3680; 0.7121 0.7124 0.2939; 0.2886 0.2890 0.2939", "Sn": "0.0005 0.0007 0.6944; 0.5004 0.5007 0.6396; 0.0003 0.0007 0.5655; 0.5003 0.5006 0.5000; 0.0003 0.0007 0.4345; 0.5003 0.5007 0.3604; 0.0004 0.0007 0.3056"}}, "run_times": ["a crystal's r²SCAN+rVV10 relaxation in VASP, with steps from PET-MAD (6 atoms): 398 s on 16 vCPUs (AMD EPYC).", "a search of the faces with the learned potential PET-MAD, 2 runs (21 atoms): 81 to 117 s each on 16 vCPUs (AMD EPYC, Intel Xeon).", "a film's r²SCAN+rVV10 relaxation in VASP, with steps from PET-MAD (21 atoms): 371 s on 16 vCPUs (AMD EPYC).", "a film's single points in VASP, in r²SCAN+rVV10, r²SCAN, PBEsol and the LDA, with Bader's charges by critic2 (21 atoms): 600 s on 16 vCPUs (Intel Xeon).", "a film's one-shot HSE06 single point in VASP, after one in r²SCAN+rVV10 (21 atoms): 382 s on 16 vCPUs (Intel Xeon).", "a film's HSE06 single point in VASP, after one in r²SCAN+rVV10 (21 atoms): 6,617 s on 32 vCPUs (AMD EPYC).", "a crystal's single points in VASP, in r²SCAN+rVV10, r²SCAN, PBEsol and the LDA, with Bader's charges by critic2 (6 atoms): 355 s on 8 vCPUs (AMD EPYC).", "a crystal's one-shot HSE06 single point in VASP, after one in r²SCAN+rVV10 (6 atoms): 417 s on 8 vCPUs (AMD EPYC).", "a crystal's HSE06 single point in VASP, after one in r²SCAN+rVV10, 2 runs (6 atoms): 7,288 to 9,553 s each on 32 vCPUs (AMD EPYC).", "a crystal's single points in VASP, in r²SCAN+rVV10, r²SCAN, PBEsol and the LDA, with Bader's charges by critic2 (6 atoms): 265 s on 16 vCPUs (Intel Xeon).", "a crystal's one-shot HSE06 single point in VASP, after one in r²SCAN+rVV10 (6 atoms): 343 s on 16 vCPUs (AMD EPYC)."]}